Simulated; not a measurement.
{"formula": "LuFeO3", "space_group": "Pnma", "property": "each d shell's own U and V, and the gap and moments with them", "method": {"name": "linear response for U and V in r²SCAN, starting from the crystal as relaxed in r²SCAN+U (U = 2.5 eV on Fe)", "program": "dft", "settings": {"element": "Fe"}, "run_in": "r²SCAN+U+V", "as_run": ["The DFT code calculated U and V by linear response in r²SCAN, from small finite shifts of the levels, in the ground state's magnetic order and with no atom moved, and repeated that until they were self-consistent."], "by_quantity": ["band gap, spin moment of Fe: r²SCAN with its own U and V"], "in_general": "U, the repulsion within a d shell, and V, that with the ligands' p shells, come from their occupations' response to shifted levels, self-consistently in r²SCAN, on the ground state's structure and magnetic order. A U belongs to its functional and orbitals, here the 2+ ions'. Gaps missed measured ones by 0.4 eV on average in chlorides, bromides and chalcogenides, and 1 in oxides. MnF₂'s is over 3 eV too narrow. The DFT code calculates the states, their responses and each U and V. Our own scripts take means, gaps and orbitals' shares from its outputs, and the middle of any V that it gives only as a range.", "caveats": ["U and V are calculated, but the orbitals on which they act were chosen here partly for giving gaps nearer to some measured ones, perhaps including this crystal's."]}, "notes": ["The DFT code calculated U and V by linear response in r²SCAN, from small finite shifts of the levels, in the ground state's magnetic order and with no atom moved, and repeated that until they were self-consistent."], "structure": {"cell": {"a": 5.553, "b": 7.588, "c": 5.204}, "sites": [["Lu", "4c", 0.0717, 0.25, 0.478], ["Fe", "4a", 0, 0, 0], ["O", "4c", 0.4519, 0.25, 0.6244], ["O", "8d", 0.1933, 0.5633, 0.6896]], "relaxed_in": "r²SCAN+U (U = 2.5 eV on Fe)", "starting_structure": "a measured one from the Crystallography Open Database"}, "values": {"mean_U_by_linear_response_in_r²SCAN_in_eV": 5.37, "mean_V_to_the_ligands_by_linear_response_in_r²SCAN_in_eV": 0.84, "band_gap_by_r²SCAN+U+V_in_eV": 3.96, "band_gap_by_r²SCAN+U_with_its_own_U_and_no_V_in_eV": 3.77, "largest_moment_of_an_atom_by_r²SCAN+U+V_in_μB": 4.0}, "notes_on_the_results": {"notes": ["U: Fe 5.37 eV. V: Fe–O 0.83 eV at 2.00 Å and 0.82 to 0.88 eV at 2.03 Å.", "Raising the d levels of one Fe atom drives electrons out of its shell at 0.158 per eV with the potential held, and at 0.0888 once the other electrons have responded. U is roughly the difference of those two rates' reciprocals.", "Occupations of the natural d orbitals, out of 1: Fe, 5.69 electrons, majority 1.00 × 5 and minority 0.25 × 2, 0.07 × 3.", "Band gap: U and V give 3.96 eV, the same U alone gives 3.77 eV, and plain r²SCAN gives 1.70 eV.", "Moments within atomic spheres, with U and V, with the same U alone and with neither, in turn: Fe 4.00, 4.05 and 3.81 μB.", "Within 0.3 eV of the k-mesh's band edges, the valence band is 81% O p and 11% Fe d, and the conduction band 87% Fe d and 6% O p. Here d is counted on the 2+ ions' orbitals. So large a U sinks the filled d levels too far: the top came out mostly O p even in oxides whose real top is a 3d shell's, such as LiCoO₂, so this can't show whether the real top is d or p."]}, "run_times": {"this_calculation": ["r²SCAN+U+V self-consistent Hubbard parameters by finite-difference linear response in the cell and a supercell, with ground states and bands (160 atoms, 2 k-points, spin-polarised): 80 min on 60 vCPUs (AMD EPYC)."]}}